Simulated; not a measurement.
{"film": "amorphous In–Sb oxide (In:Sb = 5:1)", "atoms_in_a_cell": {"In": 50, "Sb": 10, "O": 100}, "method": "Plane-wave PAW calculations in our DFT code, on periodic amorphous cells of 52 to 72 metal atoms, which a learned potential quenched and r²SCAN relaxed. The other methods are single points there, and the nuclei are at rest. DD-PBE0 has 1/ε∞ of exact exchange, and HISS is a double range-separated hybrid. DD-RSH-CAM has Thomas and Fermi's range here, counting any filled outer d shells, which isn't fitted to ε(q) as the published method's is. In the gaps that share is 0.25 and that range 1.27 Å⁻¹, while for ε∞ DD-PBE0's share is 1.11 over r²SCAN's ε∞ of the cell. The structures are from the one k-point (¼, ¼, ¼), and the levels and masses from a 2×2×2 mesh that includes Γ. Permittivities are by perturbation theory, with the field on a shifted 2×2×2 mesh in r²SCAN, and at that one k-point in DD-PBE0, which lowered a hybrid's ε∞ by 1% in a cell of InGaZnO₄. The middle of the smooth cutoff is at 540 eV, or 510 in the hybrids and 570 in TASK, and the ageing's trials were at 330.", "film's_making": "The film is modelled by 6 cubic and periodic cells of 160 atoms, with no surface and no hydrogen of their own. They're fully oxidised (In at +3, Sb at +5), so no cation dopes them, and they have no carriers. A learned potential cooled each from a melt, at 30 K/ps from 1,900 to 700 K, at no pressure. Its cations began mixed at random, and cells so small can't show whether they would separate. 4 more of this film's cells were dropped for an O–O bond. r²SCAN relaxed the cells to zero pressure, though a cube keeps a shear stress, mostly of 1 to 2 GPa, and aged them: it put a vacancy (neutral, and +2) or a proton at each O, or a hydride beside each metal atom, relaxed, undid that and relaxed again, and kept forms that were over 0.04 eV lower with no O–O or metal–metal bond. A wider search can still find lower ones. A sputtered or ALD film isn't made so, and its structure may differ.", "definitions": "The gap is from the highest filled level to the lowest empty one. The former is a localised tail state, so it isn't a Tauc gap. An edge's zero is the electrostatic potential within 0.5 Å of the O nuclei, less the free atom's, as a mean. It depends on the PAW datasets, so only changes between films in one method mean anything. Those aren't band offsets, since the zero moves with O's neighbours, as a core level does. The mass is the mean of three at the conduction band's minimum, with no carriers. The ions' part is harmonic and at fixed strain, and one soft mode can raise it greatly, so a film's is its cells' median. A metal atom is bonded to each O within 2.65 Å for In and 2.55 Å for Sb. The number of atoms that a state is spread over is the inverse of the sum of their shares' squares. Bragg strength is the mean of the three largest |⟨exp(ik·r)⟩|², and crystal-like atoms are counted by Steinhardt's q₆, each for the more ordered of the cations and the anions. A cell that passed 0.35 or 25% was dropped.", "known_errors": "The following tests are of the same methods in amorphous In–Ga–Zn oxides, and not in this film. In one cell of InGaZnO₄, Γ alone gave gaps within 0.05 eV (1.1%) of this mesh's in r²SCAN, TASK, HSE06, PBE0, DD-RSH-CAM and G₀W₀, and finer meshes raised r²SCAN's ε∞ by 0.4%. G₀W₀'s gap there, at Γ, was 21% wider from HSE06 than from r²SCAN. Before any ageing, eight cells of InGaZnO₄ that were three times as large had mean gaps at Γ 11 ± 4% narrower in r²SCAN and 7 ± 2% in HSE06 than eight of 168 atoms (with standard errors). So the gap isn't converged in size, probably since a larger cell holds a deeper tail state. In r²SCAN those cells were 1.3 ± 0.8% denser, and their mean bonds 0.1 to 0.2% longer. For ten cells drawn at random across the films, r²SCAN in VASP (at 600 eV, with its own PAW datasets) gave gaps at Γ 1.2 to 2.7% narrower than our DFT code's, and pressures of 0.8 to 1.1 GPa, which our DFT code's stiffnesses turn into 0.8 to 1.2% more volume. With harder datasets, at 750 eV and Γ alone, one of them had −0.6 GPa.", "lab_check": "Measured amorphous oxides with Sn, Si or Mg were compared with the nearest of our films, or with a mean of two. Films with W, Al, Hf or any other added cation weren't checked, nor were any masses, edges or permittivities. Four densities, of In–Si and In–Sn oxides, were 7.2% off in r²SCAN (root mean square), and their changes by 60% of the measured ones, which misses our bars of 5 and 50%. In–Si's three were 5 to 9% too high and In–Sn's 4% too low, but they were measured in different ways. With no bar set, ours were 16 and 21% denser than an ALD Sn–Zn oxide and SnO₂ from solution. The peaks of nine In–O, Sn–O and Zn–O bond lengths were 0.8% off (root mean square), within our bar of 2%. Against six measured gaps of oxides with Sn or Mg, HSE06's were 17 to 45% too narrow (31% on average), which misses our bar of 15%, r²SCAN's 63% and TASK's 36%, while DD-RSH-CAM's were on average 18% too wide. HISS's and DD-PBE0's were 12 and 15% off, either way (root mean squares). No method gave the changes from film to film better than guessing none, though the papers' ways of reading a gap differ by about as much as their films do. A measured gap is an extrapolated onset, which leaves out the tail states that set these.", "network_in_r²SCAN": {"percent_of_atoms_by_their_number_of_bonds": {"In": {"4": 4, "5": 38, "6": 55, "7": 3}, "Sb": {"5": 8, "6": 92}, "O": {"2": 2, "3": 58, "4": 39, "5": 0}}, "bonds'_quartiles_Å": {"In–O": [2.106, 2.164, 2.244], "Sb–O": [1.956, 1.987, 2.021]}, "percent_of_linked_polyhedra_that_share": {"a corner": 70, "an edge": 29, "a face": 1}, "radius_of_a_cell's_widest_void_to_the_nuclei_Å": 2.4, "Bragg_strength": 0.22, "percent_of_crystal-like_atoms": 5, "mean_Bader_charges_e": {"In": 1.95, "Sb": 3.04, "O": -1.28}}, "edge_states_in_HSE06": {"highest_filled": {"atoms_that_it_is_spread_over": 8, "percent_on": {"In": 5, "Sb": 0, "O": 95}}, "lowest_empty": {"atoms_that_it_is_spread_over": 146, "percent_on": {"In": 40, "Sb": 7, "O": 53}}}, "warnings_on_these_values": ["permittivities: soft_polar_mode (in 6 of 6 cells)", "DD-PBE0's ε∞: coarse_field_mesh (in 6 of 6 cells)"], "values": {"gap, in eV": {"mean": {"r²SCAN": 1.07, "TASK": 1.93, "HSE06": 2.04, "HISS": 2.99, "DD-PBE0": 2.73, "DD-RSH-CAM": 3.46}, "standard_deviation_over_cells": {"r²SCAN": 0.16, "TASK": 0.18, "HSE06": 0.16, "HISS": 0.19, "DD-PBE0": 0.16, "DD-RSH-CAM": 0.18}}, "valence edge against a reference at the O atoms, in eV": {"mean": {"r²SCAN": -10.3, "TASK": -10.82, "HSE06": -11.03, "HISS": -12.07, "DD-PBE0": -11.44, "DD-RSH-CAM": -12.18}, "standard_deviation_over_cells": {"r²SCAN": 0.15, "TASK": 0.18, "HSE06": 0.16, "HISS": 0.19, "DD-PBE0": 0.16, "DD-RSH-CAM": 0.19}}, "conduction edge against a reference at the O atoms, in eV": {"mean": {"r²SCAN": -9.24, "TASK": -8.89, "HSE06": -8.99, "HISS": -9.08, "DD-PBE0": -8.71, "DD-RSH-CAM": -8.72}, "standard_deviation_over_cells": {"r²SCAN": 0.04, "TASK": 0.05, "HSE06": 0.04, "HISS": 0.04, "DD-PBE0": 0.04, "DD-RSH-CAM": 0.04}}, "electron's effective mass, in m₀": {"mean": {"r²SCAN": 0.202, "TASK": 0.249, "HSE06": 0.221}, "standard_deviation_over_cells": {"r²SCAN": 0.008, "TASK": 0.01, "HSE06": 0.007}}, "optical permittivity ε∞": {"mean": {"r²SCAN": 4.42, "DD-PBE0": 4.0}, "standard_deviation_over_cells": {"r²SCAN": 0.08, "DD-PBE0": 0.08}}, "ions' part of the static permittivity": {"median": {"r²SCAN": 12.4}, "standard_deviation_over_cells": {"r²SCAN": 1.4}}, "density, in g/cm³": {"mean": {"r²SCAN": 6.74}, "standard_deviation_over_cells": {"r²SCAN": 0.11}}, "mean In–O bond, in Å": {"mean": {"r²SCAN": 2.189}, "standard_deviation_over_cells": {"r²SCAN": 0.011}}, "mean Sb–O bond, in Å": {"mean": {"r²SCAN": 1.996}, "standard_deviation_over_cells": {"r²SCAN": 0.007}}, "mean number of bonds of In": {"mean": {"r²SCAN": 5.57}, "standard_deviation_over_cells": {"r²SCAN": 0.13}}, "mean number of bonds of Sb": {"mean": {"r²SCAN": 5.92}, "standard_deviation_over_cells": {"r²SCAN": 0.08}}, "mean number of bonds of O": {"mean": {"r²SCAN": 3.38}, "standard_deviation_over_cells": {"r²SCAN": 0.07}}}, "ageing_in_r²SCAN": {"trials": 3538, "distinct_lower_forms_found,_summed_over_their_rounds": 28, "lower_forms_taken": 6, "each_cell's_fall_in_energy_eV": [0.12, 0.97, 0.16, 0.06, 0.27, 0.0], "like_trials_afterwards_at_random_sites": 144, "falls_of_over_0.04_eV_in_those": []}, "note_on_the_runs": "A run of the ageing, or of its test, holds up to about 50 relaxations, of which only the longest gives the steps and atoms below. A figure in a warning there is one run's.", "run_times": ["anneals by molecular dynamics, and relaxations with a learned potential, and not DFT, 10 runs (160 atoms): 92 to 477 s each on one shared H100.", "r²SCAN relaxation of the atoms and the volume, in our DFT code, 11 runs (160 atoms): 25 to 239 s each on 16 vCPUs (AMD EPYC, Intel Xeon).", "rough r²SCAN relaxations that age the cell, in our DFT code, 1181 runs (159 to 161 atoms): 154 to 2,920 s each on 8 vCPUs (AMD EPYC, Intel Xeon).", "r²SCAN relaxations of the ageing's lower forms, in our DFT code, 5 runs (160 atoms): 168 to 718 s each on 16 vCPUs (Intel Xeon).", "permittivities by perturbation theory, in r²SCAN and then DD-PBE0, in our DFT code, 6 runs (160 atoms): 76 to 89 s each on one H100.", "single points in r²SCAN, TASK, HSE06, HISS, DD-PBE0, DD-RSH-CAM, with the search for lower states, in our DFT code, 6 runs (160 atoms): 176 to 203 s each on one H100.", "effective masses by perturbation theory, in r²SCAN, TASK and HSE06, in our DFT code, 6 runs (160 atoms): 21 to 28 s each on one H100.", "r²SCAN relaxations that test the cell's ageing, in our DFT code, 6 runs (159 to 161 atoms): 1,571 to 4,958 s each on 16 vCPUs (AMD EPYC, Intel Xeon)."]}